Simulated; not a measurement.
{"formula": "Cs4Au2BiSb", "space_group": "Amm2", "property": "refractive index and optical absorption", "method": {"name": "r²SCAN+rVV10 by independent particles, moved to HSE06's gap, without excitons, local fields, phonons or spin–orbit coupling", "program": "dft", "known_error": "In our tests on 54 crystals with direct gaps over 1.2 eV, it missed the refractive index measured below the gap by 3% on average, while Abbe numbers were about a quarter too high, and absorption near the edge was often only half the measured."}, "notes": ["If p, d or f levels of Au, Bi and Sb form a band edge, spin–orbit coupling mixes them, which can brighten a weak or forbidden transition, though not one that parity forbids, and can shrink the spread between polarisations.", "The onsets share the error of HSE06's gap. In our tests on 150 semiconductors to which it gave 1 to 4 eV, HSE06 missed the measured gap by 0.3 eV on average, and was up to about 1 eV too narrow in ionic ones.", "Coordinates of k are in the reciprocal axes of the conventional cell."], "caution": "Some of these results are doubtful; see the notes after them.", "structure": {"cell": {"a": 7.164, "b": 11.641, "c": 7.971}, "sites": [["Cs", "4d", 0, 0.1655, 0], ["Cs", "4e", 0.5, 0.1679, 0.3644], ["Au", "4c", 0.2563, 0, 0.6883], ["Bi", "2a", 0, 0, 0.433], ["Sb", "2b", 0.5, 0, 0.9387]], "relaxed_in": "r²SCAN+rVV10", "starting_structure": "a calculated one from the Open Quantum Materials Database"}, "values": {"refractive_index_at_long_wavelengths": 2.72, "electronic_permittivity": 7.4, "refractive_index_at_589_nm": 3.68, "refractive_index_at_589_nm_by_polarisation": {"along a": 4.19, "along b": 2.64, "along c": 4.02}, "birefringence_at_long_wavelengths": 0.52, "birefringence_at_589_nm": 1.545, "abbe_number": null, "onset_of_direct_absorption_at_1_per_μm_eV": 1.88, "onset_above_band_gap_eV": 0.22, "onset_of_direct_absorption_at_10_per_μm_eV": 2.06, "direct_absorption_at_589_nm_per_μm": 15, "efficiency_of_an_ideal_solar_cell_0.5_μm_thick_by_direct_absorption_percent": 22.7}, "ground_state": {"method": "r²SCAN+rVV10", "program": "dft", "energy_above_hull_meV_per_atom": 0, "magnetic_order": "none"}, "notes_on_the_results": {"notes": ["Every transition is moved up by 0.34 eV, which makes the least direct gap 1.74 eV, as in HSE06. The band gap in HSE06 is 1.65 eV, and without phonons nothing is absorbed between the two.", "The transition across r²SCAN+rVV10's least direct gap, at a point near k = (0.07, 1, 0), is weak: its Kane energy 2|p|²/m is 0.04 eV, as a mean over polarisations (0.00 along a, 0.12 along b and 0.00 along c). The first transition at that point whose mean Kane energy is 1 eV or more lies 0.64 eV higher.", "Some polarisation reaches 1 per μm at 1.81 eV, and at 1.95 eV all of them do, a spread of 0.13 eV. By axis, it is first reached at 1.95 eV along a, 1.81 eV along b and 1.88 eV along c.", "Up to 9 eV, the mean ε₂, smoothed by 0.1 eV, has a peak of 12 at 2.9 eV.", "Light of 589 nm lies above the direct gap, so the index there is the real part of a complex one, which we haven't tested and which can change fast with the wavelength. The mean index rises by 0.0486 from 656 to 486 nm, for an Abbe number of 54.8, which doesn't count, since the crystal absorbs at or near those wavelengths.", "Sunlight (AM1.5G) offers 23.9 mA/cm² above the band gap of 1.65 eV, of which a film 500 nm thick on a mirror, with no reflection at its front, absorbs 18.3 by direct transitions. With only the radiative loss of a perfect absorber with that gap, a film's efficiency would be 22.7%.", "Spin–orbit coupling, which is left out, narrows the least direct gap by 0.05 eV, and may move the onsets by as much.", "The remaining notes are on the crystal's structure and ground state.", "Spin–orbit coupling narrows the gap in r²SCAN+rVV10 little, if at all. In our tests on such compounds of Pb, Bi or Po, that gap was typically 20 to 30% narrower than HSE06's, which may itself be too wide."]}, "run_times": {"this_property": ["HSE06 single point with band energies (8 atoms, 48 k-points, bands at 6 k-points): 36 s on 16 vCPUs (Intel Xeon).", "r²SCAN+rVV10 single point with independent-particle optics (8 atoms, 48 k-points, 24-point k-mesh for the optics, 108 bands, k·p interpolation between the k-points): 1.7 min on 4 vCPUs (Intel Xeon).", "r²SCAN+rVV10 single point with independent-particle optics (8 atoms, 48 k-points, 1 k-point for the optics, 15 empty bands): 46 s on 4 vCPUs (Intel Xeon).", "Together these used 19 vCPU-minutes."]}}